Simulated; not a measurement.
{"formula": "K2TiSb2S6", "space_group": "C2/m", "property": "band gap", "method": {"name": "HSE06, without phonons or spin–orbit coupling, but for the values that name the coupling", "program": "dft", "known_error": "In our tests on 150 semiconductors to which it gave 1 to 4 eV, HSE06 missed the measured gap by 0.3 eV on average, and was up to about 1 eV too narrow in ionic ones."}, "notes": ["The change that spin–orbit coupling makes to the gap is from HSE06 made self-consistent with it.", "Coordinates of k are in the reciprocal axes of the conventional cell."], "values": {"band_gap_eV": 1.14, "gap_type": "indirect", "valence_top_at": "zone-boundary point k = (0.5, 0.5, 0)", "conduction_bottom_at": "zone-boundary point k = (0, 1, 0.5)", "least_direct_gap_eV": 1.21, "least_direct_gap_at": "zone-boundary point k = (0.5, 0.5, 0)", "band_gap_with_spin_orbit_eV": 1.12, "least_direct_gap_with_spin_orbit_eV": 1.19}, "structure": {"cell": {"a": 6.689, "b": 11.44, "c": 7.696, "beta": 107.78}, "sites": [["K", "4g", 0, 0.1735, 0], ["Ti", "2c", 0, 0, 0.5], ["Sb", "4h", 0, 0.3319, 0.5], ["S", "4i", 0.2349, 0, 0.309], ["S", "8j", 0.2219, 0.1531, 0.6934]], "relaxed_in": "r²SCAN+rVV10", "starting_structure": "a calculated one from the Alexandria database"}, "ground_state": {"method": "r²SCAN+rVV10", "program": "dft", "energy_above_hull_meV_per_atom": 27, "band_gap_eV": 0.7, "band_gap_with_spin_orbit_eV": 0.68, "magnetic_order": "none"}, "run_times": {"this_property": ["HSE06 single point with band energies, 2 runs (11 atoms): 9 s (18 k-points, bands at 2 k-points) and 20 s (63 k-points, bands at 7 k-points) on 16 vCPUs (Intel Xeon).", "HSE06 single point (11 atoms, 63 k-points): 24 s on 16 vCPUs (Intel Xeon).", "HSE06+SOC single point with band energies (11 atoms, 18 k-points, bands at 2 k-points): 33 s on 16 vCPUs (AMD EPYC).", "Together these used 23 vCPU-minutes."]}}